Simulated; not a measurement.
{"material": "amorphous Ge₁₀Se₉₀", "nominal_atomic_percent": {"Ge": 10.0, "Se": 90.0}, "how_its_cells_were_made": "A learned potential (a NEP) cooled 6 melts of about 100 atoms (starting temperature 1200 K) at 0.7 K/ps, under 0.3 GPa, and another, PET-MAD, annealed them. VASP, in r²SCAN+rVV10 without spin, then relaxed each glass's atoms and volume at 0 K. The melts were cooled under a load, which was chosen to bring six trial glasses near their measured densities. So fast a quench leaves more disorder than a real glass has, and the composition may really crystallise or unmix.", "cell": "Number 4 of 6. One cell's values scatter about the glass's.", "atoms_in_the_cell": {"Ge": 10, "Se": 90}, "structure": {"method": "A learned potential's quench, last relaxed in r²SCAN+rVV10 by our DFT code.", "cubic_cell_side_angstrom": 14.569, "positions_angstrom": {"Ge": [[0.16, 13.39, 10.5], [0.12, 3.82, 6.39], [2.71, 14.13, 12.09], [13.76, 12.63, 6.82], [10.05, 3.13, 11.15], [7.6, 1.72, 1.94], [5.03, 1.02, 14.35], [10.43, 0.24, 12.09], [10.59, 14.04, 6.07], [3.44, 4.97, 6.16]], "Se": [[2.1, 11.07, 0.81], [14.08, 8.8, 7.87], [1.26, 8.94, 1.17], [9.54, 5.05, 1.25], [3.88, 3.7, 9.64], [6.36, 10.21, 2.48], [11.42, 9.3, 4.98], [2.58, 11.46, 7.14], [8.59, 13.38, 11.51], [6.16, 4.09, 4.3], [0.14, 14.22, 8.28], [14.34, 2.05, 0.03], [7.84, 5.86, 12.49], [7.99, 3.61, 10.03], [4.72, 0.06, 10.95], [8.97, 13.09, 4.58], [3.9, 8.65, 8.84], [4.96, 3.74, 7.58], [8.74, 6.8, 14.42], [12.23, 9.92, 0.66], [0.29, 12.3, 14.5], [13.25, 0.72, 1.59], [9.85, 8.74, 3.33], [4.44, 10.81, 3.72], [4.62, 2.97, 1.07], [11.28, 5.17, 11.26], [3.48, 6.18, 2.03], [13.26, 7.89, 4.64], [4.48, 6.99, 5.45], [8.44, 9.85, 12.78], [13.34, 3.24, 8.22], [12.1, 11.27, 7.89], [2.08, 4.46, 13.63], [12.0, 5.87, 5.04], [10.11, 1.78, 6.38], [14.54, 13.4, 2.05], [7.57, 1.43, 9.29], [5.51, 9.05, 0.63], [2.1, 7.96, 10.23], [9.93, 1.5, 2.34], [6.25, 11.95, 8.3], [0.01, 4.5, 9.86], [6.85, 14.38, 0.75], [13.41, 4.17, 4.38], [12.74, 13.91, 5.1], [11.76, 4.55, 0.57], [10.49, 9.25, 11.76], [5.29, 1.96, 12.19], [3.32, 13.69, 7.12], [5.83, 11.36, 10.55], [10.63, 13.11, 8.26], [12.67, 12.35, 11.24], [1.39, 5.69, 7.11], [8.66, 5.49, 6.78], [12.21, 13.63, 13.15], [2.03, 12.05, 11.17], [3.11, 14.22, 14.43], [9.4, 7.87, 10.17], [0.85, 11.46, 5.55], [1.63, 2.09, 5.74], [8.56, 12.07, 13.48], [7.23, 8.97, 6.38], [8.21, 5.25, 4.51], [9.73, 2.15, 13.31], [5.68, 9.03, 10.31], [10.48, 8.3, 8.16], [5.66, 6.84, 1.43], [7.84, 1.57, 6.96], [2.9, 7.59, 3.8], [6.54, 1.78, 4.08], [0.36, 9.53, 9.96], [12.54, 7.15, 8.43], [1.24, 3.67, 1.08], [2.84, 3.54, 4.32], [7.01, 6.95, 7.6], [6.89, 3.63, 0.74], [1.99, 8.22, 13.55], [0.73, 6.35, 13.01], [4.33, 13.14, 3.65], [0.78, 0.86, 11.52], [4.51, 5.77, 10.69], [5.23, 13.68, 5.74], [10.07, 10.28, 1.58], [10.0, 13.72, 2.56], [12.31, 7.88, 14.15], [13.3, 4.03, 11.75], [12.96, 6.37, 1.35], [5.41, 5.52, 12.8], [8.16, 10.75, 7.63], [11.19, 1.33, 10.12]]}}, "density": {"method": "The volume that VASP's r²SCAN+rVV10 gave after the learned potential's quench.", "known_error": "It was about 4% under the measured density in 32 chalcogenide glasses and films.", "g_per_cm3": 4.21}, "thermal_conductivity": {"method": "Calculated by the harmonic theory of Allen and Feldman, in r²SCAN+rVV10 without spin, by our plane-wave PAW DFT code. That relaxed the cell's atoms again at its volume, to 0.003 eV/Å, and found its force constants by perturbation theory, at 300 eV and Γ. They were interpolated to 4×4×4 wavevectors, with the long-ranged forces of the Born charges. A mode's diffusivity sums its couplings to the others by the heat flux, and we gave that sum's delta function a Gaussian's standard deviation of 0.36 meV, which is four spacings of the lower half of the modes. The modes have Bose–Einstein statistics, and the structure is frozen at every temperature. Anharmonicity, the long free paths of sound waves, any electrons' heat and a film's interfaces are left out.", "known_error": "It usually reads low, and it failed its check on changes. For about 35 chalcogenide glasses and films at room temperature, it gave a median of about 0.75 of the measured value, and 0.6 to 1.15 for eight in ten. Most bulk selenides read about 0.7, as did Ge₂Sb₂Te₅, the best-measured film, while one laboratory's films and two Te-rich glasses mostly read high. It followed the changes among bulk Ge–Ga–Se glasses, but among like tellurides it did worse than assuming none. Other temperatures are unchecked, and many such glasses soften or crystallise below 600 K.", "cautions": ["Some of these results are doubtful; see the notes after them."], "at_300_k_w_per_m_k": 0.133, "along_x_y_and_z_at_300_k_w_per_m_k": [0.139, 0.123, 0.138], "by_temperature_w_per_m_k": {"100 K": 0.123, "150 K": 0.129, "200 K": 0.131, "250 K": 0.133, "300 K": 0.133, "400 K": 0.134, "500 K": 0.134, "600 K": 0.135}, "notes_on_the_results": {"cautions": ["In this cell, some interpolated modes away from Γ are imaginary, and are left out."]}}, "dielectric_response": {"method": "Perturbation theory in r²SCAN+rVV10 by our DFT code, on one shifted k-point, with the ions' part from the harmonic modes at Γ. One soft mode can dominate that part in a cell.", "known_error": "These weren't checked against measurements, and defect levels in a quenched cell's gap can inflate them. In 99 chalcogenide cells the electronic constant was a median 6% above that of a method in VASP, and the static one 9%.", "electronic_dielectric_constant": 6.83, "static_dielectric_constant": 9.92, "mean_born_charges_e": {"Ge": 2.4, "Se": -0.27}}, "run_times": ["r²SCAN+rVV10 relaxation, perturbation theory with a field and Allen–Feldman sums in our DFT code (100 atoms): 1,221 s on 16 vCPUs (AMD EPYC)."]}